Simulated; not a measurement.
{"formula": "LaCuO3", "space_group": "R-3c", "property": "vacancy", "of": {"defect": "O vacancy", "charge": 0}, "method": {"name": "r²SCAN supercell, relaxed in a fixed cell", "program": "dft", "known_error": "In 25 pure metals the vacancy's energy was 0.3 eV from the measured one on average and up to 1.1 eV off, and O's in twelve oxides 0.8 eV and up to 1.9; no alloy or metallic compound was checked, and of magnetic compounds only two oxides, whose O vacancies were 0.3 and 0.9 eV too high."}, "notes": ["Those differ slightly, which adds to the error of any difference between the runs, and can by itself fail a check.", "It is in an antiferromagnetic supercell of 80 atoms that repeats every 10.8 Å.", "In the compound the chemical potential of O is at most its element's, and wherever it is lower, the vacancy costs less by as much.", "Only the neutral defect was calculated, though in a crystal with a gap a charged one may cost less.", "The remaining notes are on the crystal's structure and ground state.", "The measured crystal that matches it was made under high pressure, and may be only metastable at normal pressure.", "r²SCAN can choose the wrong magnetic order, or give one to a crystal that really has none."], "caution": "The crystal's structure or ground state is in some doubt; see the notes after the results.", "structure": {"cell": {"a": 5.495, "c": 13.176}, "sites": [["La", "6a", 0, 0, 0.25], ["Cu", "6b", 0, 0, 0], ["O", "18e", 0.4471, 0, 0.25]], "relaxed_in": "r²SCAN", "starting_structure": "a measured one from the Crystallography Open Database"}, "values": {"formation_energy_with_its_atom_put_in_its_element_eV": 1.49, "the_same_with_no_atom_moved_eV": 2.29, "element_as": "O₂ molecules", "change_of_net_moment_muB": 0.0}, "ground_state": {"method": "r²SCAN", "program": "dft", "energy_above_hull_meV_per_atom": 0, "magnetic_order": "antiferromagnetic"}, "notes_on_the_results": {"notes": ["Relaxing moves the nearest atoms: 2 Cu by 0.07 Å inwards on average.", "The crystal's gap in r²SCAN is 0.45 eV, and the vacancy leaves no level deep in it, and no free electrons or holes. Its filled levels lie in the valence band or near it, so any electrons that it frees lie that low, which doesn't rule out a deep donor.", "A learned potential (PET-OMat) gave DFT its first guess, and found no other low minimum by pushing the atoms around this vacancy.", "The remaining notes are on the crystal's structure and ground state.", "Without a U, the gap in r²SCAN of a compound with moments on an open d shell can be several times too narrow."]}, "run_times": {"this_property": ["The learned potential PET-OMat, relaxations of a supercell with a vacancy (79 atoms, 1 defect position): 35 s on 16 vCPUs (Intel Xeon).", "r²SCAN relaxation in a fixed cell, 2 runs (16 k-points, spin-polarised, 5 steps): 2.1 min (79 atoms) and 2.2 min (80 atoms) on 16 vCPUs (AMD EPYC).", "r²SCAN single point, 4 runs (spin-polarised): from 10 s (10 atoms, 400 k-points) to 4.4 min (79 atoms, 50 k-points) on 16 vCPUs (AMD EPYC), summing to 7.5 min.", "r²SCAN single point (10 atoms, 128 k-points, spin-polarised): 8 s on 4 vCPUs (AMD EPYC).", "r²SCAN single point (79 atoms, 16 k-points, spin-polarised): 5.6 min on 16 vCPUs (AMD EPYC).", "Together these used 4.8 vCPU-hours.", "Its runs, timed or not, include those on the perfect crystal, but not any shared ones behind its element's energy."]}}